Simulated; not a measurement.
{"formula": "Bi2MnTe4", "space_group": "R-3m", "property": "vacancy", "of": {"defect": "Te vacancy", "site": ["Te", "6c", 0, 0, 0.1301], "charge": 0}, "method": {"name": "r²SCAN+rVV10 supercell, relaxed in a fixed cell", "program": "dft", "known_error": "In 25 pure metals the vacancy's energy was 0.3 eV from the measured one on average and up to 1.1 eV off, and five vacancies other than O's in compounds with a gap were 0.2 to 1.1 eV too low; no alloy or metallic compound was checked, and of magnetic compounds only two oxides, whose O vacancies were 0.3 and 0.9 eV too high."}, "notes": ["It is in an antiferromagnetic supercell of 98 atoms that repeats every 11.4 Å.", "In the compound the chemical potential of Te is at most its element's, and wherever it is lower, the vacancy costs less by as much.", "Only the neutral defect was calculated, though in a crystal with a gap a charged one may cost less.", "An element's sites are numbered in the order in which the structure lists them.", "The values leave out spin–orbit coupling.", "The remaining notes are on the crystal's structure and ground state.", "Without spin–orbit coupling, the gap in r²SCAN+rVV10 of a compound of Pb, Bi or Po can be far wider than the real one, as it is in PbTe and Bi₂Te₃.", "With spin–orbit coupling a gap in r²SCAN+rVV10 is usually too narrow, so it needn't be nearer the real one than the gap without.", "r²SCAN+rVV10 can choose the wrong magnetic order, or give one to a crystal that really has none."], "values": {"formation_energy_with_its_atom_put_in_its_element_eV": 1.75, "the_same_with_no_atom_moved_eV": 1.94, "element_as": "trigonal Te (space group P3_121)", "change_of_net_moment_muB": 0.0}, "structure": {"cell": {"a": 4.314, "c": 41.632}, "sites": [["Bi", "6c", 0, 0, 0.4218], ["Mn", "3a", 0, 0, 0], ["Te", "6c", 0, 0, 0.1301], ["Te", "6c", 0, 0, 0.2962]], "relaxed_in": "r²SCAN+rVV10", "starting_structure": "a measured one from the Crystallography Open Database"}, "ground_state": {"method": "r²SCAN+rVV10", "program": "dft", "energy_above_hull_meV_per_atom": 12, "magnetic_order": "antiferromagnetic"}, "notes_on_the_results": {"notes": ["Of the sites that DFT relaxed, the cheapest is Te1.", "Relaxing moves the nearest atoms: 3 Bi by 0.20 Å inwards.", "The crystal's gap in r²SCAN+rVV10 is 0.91 eV, and the vacancy leaves 3.0 empty states in it, about 0.7 eV above the valence band. Its filled levels lie in the valence band or near it, so any electrons that it frees lie that low, which doesn't rule out a deep donor.", "A learned potential (PET-OMat) gave DFT its first guesses, and found no other low minimum by pushing the atoms around this vacancy. Also relaxed: Te2, 0.51 eV higher (its largest move is Bi's 0.35 Å)."]}, "run_times": {"this_property": ["The learned potential PET-OMat, relaxations of a supercell with a vacancy (97 atoms, 2 defect positions): 53 s on 16 vCPUs (AMD EPYC).", "r²SCAN+rVV10 relaxation in a fixed cell, 4 runs (4 k-points, spin-polarised): from 99 s (98 atoms, 4 steps) to 2.5 min (97 atoms, 7 steps) on 16 vCPUs (AMD EPYC), summing to 7.9 min.", "r²SCAN+rVV10 single point, 4 runs (spin-polarised): from 12 s (14 atoms, 112 k-points) to 2.8 min (97 atoms, 16 k-points) on 16 vCPUs (AMD EPYC), summing to 5.3 min.", "r²SCAN+rVV10 single point (14 atoms, 28 k-points, spin-polarised): 14 s on 4 vCPUs (AMD EPYC).", "Together these used 3.8 vCPU-hours.", "Its runs, timed or not, include those on the perfect crystal, but not any shared ones behind its element's energy."]}}